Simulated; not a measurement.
{"formula": "C16H18ClN3O", "space_group": "P-1", "property": "spin–orbit splittings at the band edges", "method": {"name": "r²SCAN with spin–orbit coupling", "program": "dft", "known_error": "In our tests on 11 semiconductors with no atom heavier than tellurium, r²SCAN's split-off energies were typically 5% under the measured ones (in Carrier and Wei, arXiv:cond-mat/0403409), while its gaps are usually too narrow, and its spin splittings have had only one test against measurement (Sakano et al., arXiv:1205.3005)."}, "notes": ["The bands, and so the gap, were made self-consistent with spin–orbit coupling, with no atom moved.", "The crystal has an inversion, which with time reversal keeps every level twofold, so no band's spins are split.", "Coordinates of k are in the reciprocal axes of the conventional cell.", "The remaining notes are on the crystal's structure and ground state.", "In a crystal of molecules, the gap in r²SCAN+rVV10 was typically 35 to 45% narrower than by G₀W₀ in our tests."], "caution": "The crystal's structure or ground state is in some doubt; see the notes after the results.", "values": {"r²SCAN_gap_without_the_coupling_eV": 2.58, "r²SCAN_gap_with_the_coupling_eV": 2.58, "valence_top_at": "zone-boundary point k = (0.5, 0.5, −0.5)", "conduction_bottom_at": "zone-boundary point k = (0.5, 0.5, −0.5)", "valence_spin_splitting_meV": 0, "valence_spin_splitting_coefficient_α_eV_Å": 0, "conduction_spin_splitting_meV": 0, "conduction_spin_splitting_coefficient_α_eV_Å": 0}, "structure": {"cell": {"a": 5.016, "b": 9.688, "c": 14.911, "alpha": 103.01, "beta": 92.42, "gamma": 90.19}, "sites": [["C", "2i", -0.0468, 0.2695, 0.5006], ["C", "2i", -0.0201, 0.3381, 0.419], ["C", "2i", 0.082, 0.7651, 0.6738], ["C", "2i", 0.1879, 0.1896, 0.7958], ["C", "2i", 0.2038, 0.6331, 0.9281], ["C", "2i", 0.293, 0.2745, 0.7425], ["C", "2i", 0.3263, 0.7924, 0.5006], ["C", "2i", 0.3063, 0.1989, 0.8834], ["C", "2i", 0.3316, 0.85, 0.6743], ["C", "2i", 0.3821, 0.9042, 0.5898], ["C", "2i", 0.3459, 0.1342, 0.1112], ["C", "2i", 0.3671, 0.6254, 0.1377], ["C", "2i", 0.4082, 0.1801, 0.0274], ["C", "2i", 0.4096, 0.7215, 0.9903], ["C", "2i", 0.5116, 0.3652, 0.7766], ["C", "2i", 0.4722, 0.71, 0.0825], ["H", "2i", 0.0166, 0.1205, 0.7716], ["H", "2i", -0.0048, 0.3478, 0.5648], ["H", "2i", 0.0063, 0.6803, 0.9357], ["H", "2i", 0.0921, 0.706, 0.7282], ["H", "2i", 0.0837, 0.161, 0.3094], ["H", "2i", 0.0914, 0.0593, 0.9446], ["H", "2i", 0.1582, 0.5731, 0.5737], ["H", "2i", 0.0999, 0.1849, 0.4976], ["H", "2i", 0.1919, 0.5291, 0.9449], ["H", "2i", 0.2054, 0.2738, 0.6749], ["H", "2i", 0.1807, 0.3826, 0.4189], ["H", "2i", 0.2479, 0.994, 0.5898], ["H", "2i", 0.2515, 0.6151, 0.8558], ["H", "2i", 0.2012, 0.5532, 0.1138], ["H", "2i", 0.3516, 0.8384, 0.4409], ["H", "2i", 0.2659, 0.8329, 0.8387], ["H", "2i", 0.4713, 0.7069, 0.4954], ["H", "2i", 0.5854, 0.9471, 0.5958], ["O", "2i", 0.1206, 0.0869, 0.1205], ["N", "2i", 0.2384, 0.1341, 0.9512], ["N", "2i", 0.4569, 0.8487, 0.8221], ["N", "2i", 0.5053, 0.8873, 0.7414], ["Cl", "2i", 0.3744, 0.5233, 0.2914]], "relaxed_in": "r²SCAN+rVV10", "starting_structure": "a measured one from the Crystallography Open Database"}, "ground_state": {"method": "r²SCAN+rVV10", "program": "dft", "energy_above_hull_meV_per_atom": 198, "magnetic_order": "none"}, "notes_on_the_results": {"notes": ["Without the coupling, neither edge is a threefold level that lies clear of the other bands, so no split-off energy is given.", "The remaining notes are on the crystal's structure and ground state.", "The crystal's relaxation moved far from the starting structure.", "Its volume ends 8% smaller than in the measured structure from which it began. The calculation leaves out thermal and zero-point expansion."]}, "run_times": {"this_property": ["r²SCAN single point, 2 runs (78 atoms): 15 s (20 k-points) and 56 s (60 k-points) on 16 vCPUs (Intel Xeon).", "r²SCAN single point with band energies, 2 runs (78 atoms, 20 k-points): 34 s (bands at 25 k-points) and 44 s (bands at 81 k-points) on 16 vCPUs (Intel Xeon).", "r²SCAN+SOC single point with band energies (78 atoms, 20 k-points, with a search for the band edges over many further k-points): 21 s on 16 vCPUs (AMD EPYC).", "Together these used 45 vCPU-minutes."]}}